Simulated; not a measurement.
{"formula": "SnF2", "space_group": "P2_12_12_1", "property": "piezoelectric response", "method": {"name": "r²SCAN, from the Berry phases and stresses of strained cells, the Born charges and the vibrations at Γ, at 0 K", "program": "dft", "known_error": "In our tests of r²SCAN on three crystals like wurtzite, d₃₃ was 2 to 20% from the measured one, and a soft crystal's coefficients, or those whose electrons' and atoms' parts largely cancel, can be much further off."}, "notes": ["The coefficients are the independent ones of one domain, in Voigt's notation, with x along a and y in the plane of a and b. e is for a held strain, and d for a free crystal.", "The values leave out spin–orbit coupling.", "The remaining notes are on the crystal's structure and ground state.", "A real form can lie above another if it is made at high pressure or temperature. DFT can also misrank two forms, as r²SCAN puts rutile above anatase, and hcp Co above bcc.", "The gap of a halide in r²SCAN is typically 25 to 35% too narrow, by our tests."], "caution": "Some of these results are doubtful; see the notes after them.", "structure": {"cell": {"a": 4.943, "b": 5.164, "c": 8.584}, "sites": [["Sn", "4a", 0.2446, -0.0005, 0.3773], ["F", "4a", 0.0437, 0.6252, 0.4698], ["F", "4a", 0.1039, 0.2637, 0.7159]], "relaxed_in": "r²SCAN", "starting_structure": "a calculated one from the Materials Project"}, "values": {"largest_longitudinal_e_C_per_m2": null, "largest_longitudinal_d_pC_per_N": null, "largest_shear_d_pC_per_N": null, "size_of_hydrostatic_d_pC_per_N": null, "largest_longitudinal_g_mV_m_per_N": null, "largest_thickness_coupling_k2_percent": null, "largest_shear_thickness_coupling_k2_percent": null, "largest_clamped_film_e31f_C_per_m2": null, "largest_harvesting_figure_GPa": null, "e_C_per_m2": null, "d_pC_per_N": null}, "ground_state": {"method": "r²SCAN", "program": "dft", "energy_above_hull_meV_per_atom": 8, "magnetic_order": "none"}, "notes_on_the_results": {"notes": ["The numbers that follow are only as calculated, and are too unsure to count as results. A small error in the forces would change the coefficients e by more than a quarter, mostly through the vibration at 43 cm⁻¹. That vibration's kinetic energy is 88% F and 12% Sn.", "Piezoelectric stress coefficients, with x along a and y in the plane of a and b: e₁₄ = 0.09, e₂₅ = −0.28 and e₃₆ = 0.07 C/m². Strain coefficients, for a free crystal, as calculated but too unsure to count: d₁₄ = 10.5, d₂₅ = −145 and d₃₆ = 5.2 pC/N.", "Elastic constants, with the atoms free and no field: C₁₁ = 18.3, C₁₂ = 20.5, C₁₃ = 4.9, C₂₂ = 28.3, C₂₃ = 8.5, C₃₃ = 22.6, C₄₄ = 8.5, C₅₅ = 1.9 and C₆₆ = 13.2 GPa.", "The longitudinal e is largest in size along (x, y, z) = (0.58, 0.58, 0.58), at −0.05 C/m². Of that, 0.00 comes from the electrons with the atoms held, and −0.05 from the atoms' shifts.", "A plate's most nearly longitudinal thickness vibration has a coupling k² of under 0.1%, however the plate is cut. A shear thickness vibration's k² is too unsure to count as a result, since a small error in the forces would change it by more than a quarter.", "A clamped film's transverse coefficient e₃₁,f is too unsure to count as a result, since a small error in the forces would change it by more than a quarter.", "The strain coefficients d are too unsure to count one by one, since together they would change by more than a quarter with C₁₁, C₂₂, … C₆₆ each 1 GPa stiffer and the vibrations stiffer by their likely error. Most of that change comes from the vibrations, the lowest of which is at 37 cm⁻¹. So stiffened, the largest longitudinal d would be 3.4 pC/N, a plate's largest voltage coefficient g would be 29.6 mV m/N and the largest shear coefficient would be 24.4 pC/N. The crystal isn't polar, so an equal pressure on all sides gives no polarisation.", "Those oversensitive figures came out as follows: the shear k² 4.3%, e₃₁,f 0.32 C/m², e₃₁,f²/ε 0.8 GPa, the largest longitudinal d 24.9 pC/N, a plate's largest g 188.1 mV m/N and the largest shear coefficient 144.9 pC/N.", "The remaining notes are on the crystal's structure and ground state.", "The crystal lies 8 meV per atom above another structure of this formula, one from our own calculations in space group Pbcn."]}, "run_times": {"this_property": ["r²SCAN DFPT Γ-point phonons, permittivity and Born charges with their ground state (12 atoms, 48 k-points, further k-points of its own for the field's response): 34 s on 16 vCPUs (AMD EPYC).", "r²SCAN single point with Berry-phase polarisation, 7 runs (12 atoms, 75 k-points): 32 to 50 s each on 4 vCPUs (AMD EPYC), summing to 4.4 min.", "Together these used 27 vCPU-minutes."]}}